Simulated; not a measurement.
{"formula": "Tl2(OH)Br", "space_group": "P2_1/m", "property": "spin–orbit splittings at the band edges", "method": {"name": "r²SCAN with spin–orbit coupling", "program": "dft", "known_error": "In our tests on 11 semiconductors with no atom heavier than tellurium, r²SCAN's split-off energies were typically 5% under the measured ones (in Carrier and Wei, arXiv:cond-mat/0403409), while its gaps are usually too narrow, and its spin splittings have had only one test against measurement (Sakano et al., arXiv:1205.3005)."}, "notes": ["The bands, and so the gap, were made self-consistent with spin–orbit coupling, with no atom moved.", "The crystal has an inversion, which with time reversal keeps every level twofold, so no band's spins are split.", "Coordinates of k are in the reciprocal axes of the conventional cell.", "The remaining notes are on the crystal's structure and ground state.", "The gap in r²SCAN+rVV10 is typically 20 to 30% too narrow, by our tests.", "With spin–orbit coupling a gap in r²SCAN+rVV10 is usually too narrow, so it needn't be nearer the real one than the gap without."], "values": {"r²SCAN_gap_without_the_coupling_eV": 2.06, "r²SCAN_gap_with_the_coupling_eV": 1.89, "valence_top_at": "near k = (0.44, 0, −0.21)", "conduction_bottom_at": "near k = (0.5, 0.46, −0.5)", "valence_spin_splitting_meV": 0, "valence_spin_splitting_coefficient_α_eV_Å": 0, "conduction_spin_splitting_meV": 0, "conduction_spin_splitting_coefficient_α_eV_Å": 0}, "structure": {"cell": {"a": 6.592, "b": 4.057, "c": 8.621, "beta": 105.8}, "sites": [["Tl", "2e", 0.1986, 0.25, 0.3394], ["Tl", "2e", 0.7242, 0.25, 0.9728], ["O", "2e", 0.0742, 0.25, 0.883], ["H", "2e", 0.1327, 0.25, 0.7913], ["Br", "2e", 0.7202, 0.25, 0.3701]], "relaxed_in": "r²SCAN+rVV10", "starting_structure": "a calculated one, made by putting other elements into a structure from the Materials Project or the Crystallography Open Database and relaxing it with the learned potential PET-OMat"}, "ground_state": {"method": "r²SCAN+rVV10", "program": "dft", "energy_above_hull_meV_per_atom": 18, "magnetic_order": "none"}, "notes_on_the_results": {"notes": ["Without the coupling, neither edge is a threefold level that lies clear of the other bands, so no split-off energy is given.", "The remaining notes are on the crystal's structure and ground state.", "The crystal's strongest bonds, judged by their lengths, formed chains before its relaxation, and now form a three-dimensional network."]}, "run_times": {"this_property": ["r²SCAN single point, 2 runs (10 atoms): 11 s (180 k-points) and 17 s (48 k-points) on 4 vCPUs (Intel Xeon).", "r²SCAN single point with band energies (10 atoms, 48 k-points, bands at 98 k-points): 2 s on 16 vCPUs (AMD EPYC).", "r²SCAN single point with band energies, 2 runs (10 atoms, 48 k-points): 10 s (bands at 29 k-points) and 11 s (bands at 38 k-points) on 4 vCPUs (Intel Xeon).", "r²SCAN+SOC single point with band energies (10 atoms, 48 k-points, with a search for the band edges over many further k-points): 7 s on 16 vCPUs (Intel Xeon).", "Together these used 5.7 vCPU-minutes."]}}